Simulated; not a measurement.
{"formula": "Li2CdCrCl6", "space_group": "P1", "property": "refractive index and optical absorption", "method": {"name": "r²SCAN+U by independent particles, moved to HSE06's gap, without excitons, local fields, phonons or spin–orbit coupling", "program": "dft", "known_error": "We have no test on magnets, and in our tests on 54 other crystals with direct gaps over 1.2 eV, it missed the refractive index measured below the gap by 3% on average."}, "notes": ["The onsets share the error of HSE06's gap. In our tests on 44 magnetic insulators of 3d metals, HSE06 missed the measured gap, mostly an edge of absorption, by 0.7 eV on average, and was usually too wide.", "The remaining notes are on the crystal's structure and ground state.", "In our tests on five chlorides and bromides, the gap in r²SCAN with a U was up to 1.5 eV too narrow.", "r²SCAN+U can choose the wrong magnetic order, or give one to a crystal that really has none.", "With a U, an order of the d orbitals can distort a crystal far more than it really does."], "caution": "Some of these results are doubtful; see the notes after them.", "values": {"refractive_index_at_long_wavelengths": 1.77, "electronic_permittivity": 3.14, "refractive_index_at_589_nm": 1.8, "refractive_index_at_589_nm_by_polarisation": {"nearly perpendicular to the bc plane": 1.78, "at 10° from c": 1.8, "at 36° from b": 1.82}, "birefringence_at_long_wavelengths": 0.033, "birefringence_at_589_nm": 0.038, "abbe_number": 36, "onset_of_direct_absorption_at_1_per_μm_eV": 3.26, "onset_above_band_gap_eV": 0.06, "onset_of_direct_absorption_at_10_per_μm_eV": 4.77, "direct_absorption_at_589_nm_per_μm": 0, "efficiency_of_an_ideal_solar_cell_0.5_μm_thick_by_direct_absorption_percent": 1.0}, "structure": {"cell": {"a": 6.332, "b": 6.371, "c": 6.854, "alpha": 62.9, "beta": 89.55, "gamma": 62.62}, "sites": [["Li", "1a", 0, 0, 0], ["Li", "1a", 0.4979, 0.9908, 0.4883], ["Cd", "1a", 0.2971, 0.4014, 0.9043], ["Cr", "1a", 0.7978, 0.3943, 0.417], ["Cl", "1a", 0.0554, 0.535, 0.1984], ["Cl", "1a", 0.2188, 0.8849, 0.7075], ["Cl", "1a", 0.3799, 0.9139, 0.1887], ["Cl", "1a", 0.5892, 0.2025, 0.6806], ["Cl", "1a", 0.7145, 0.2185, 0.1992], ["Cl", "1a", 0.8805, 0.5263, 0.6764]], "relaxed_in": "r²SCAN+U (U = 1 eV on Cr)", "starting_structure": "a calculated one from the Alexandria database"}, "ground_state": {"method": "r²SCAN+U", "program": "dft", "energy_above_hull_meV_per_atom": 29, "magnetic_order": "antiferromagnetic"}, "notes_on_the_results": {"notes": ["Every transition is moved up by 1.63 eV, which makes the least direct gap 3.26 eV, as in HSE06. The band gap in HSE06 is 3.20 eV, and without phonons nothing is absorbed between the two.", "The transition across r²SCAN+U's least direct gap is weak: its Kane energy 2|p|²/m is 0.03 eV, as a mean over polarisations. No transition at that point up to 3.0 eV higher has a mean Kane energy of 1 eV.", "Some polarisation reaches 1 per μm at 3.26 eV, but from 3.50 to 4.23 eV none does, and only at 4.77 eV do they all. The first polarisation lies at 39° from b and the last at 25° from a, 54° apart. In between, the strongest absorption falls back to 0.00 per μm, at 3.68 eV.", "Up to 10 eV, the mean ε₂, smoothed by 0.1 eV, has peaks of 0.63 at 4.8 eV, 0.85 at 6.1 eV and 2.5 at 8.3 eV.", "Sunlight (AM1.5G) offers 1.1 mA/cm² above the band gap of 3.20 eV, of which a film 500 nm thick on a mirror, with no reflection at its front, absorbs 0.4 by direct transitions. With only the radiative loss of a perfect absorber with that gap, a film's efficiency would be 1.0%. That is as uncertain as the absorption near the edge.", "The shift exceeds the gap that it corrects, so the strength of the absorption near the edge is uncertain. Where that absorption is strong, the index is uncertain too, even at long wavelengths. In a magnet one shift for all transitions is crude, and those within an ion's own shell, which colour many such crystals, are missing.", "A weaker band lies below the main absorption, and the onset at 1 per μm may be either's.", "The remaining notes are on the crystal's structure and ground state.", "The crystal's relaxation began in space group R3 with 10 atoms in the primitive cell, and didn't keep that symmetry."]}, "run_times": {"this_property": ["HSE06 single point with band energies (20 atoms, 18 k-points, bands at 7 k-points, spin-polarised): 96 s on 16 vCPUs (Intel Xeon).", "r²SCAN+U single point with independent-particle optics (20 atoms, 108 k-points, 54-point k-mesh for the optics, 173 bands, k·p interpolation between the k-points, spin-polarised): 2.3 min on 16 vCPUs (Intel Xeon).", "r²SCAN+U single point with independent-particle optics (20 atoms, 108 k-points, 1 k-point for the optics, 43 empty bands, spin-polarised): 60 s on 16 vCPUs (Intel Xeon).", "Together these used 79 vCPU-minutes."]}}